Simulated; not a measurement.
{"formula": "CsTlGeOSe2", "space_group": "C2/m", "property": "electric field gradients and quadrupole couplings", "method": {"name": "r²SCAN+rVV10", "program": "dft", "known_error": "In our tests on 74 crystals, 83 quadrupole couplings of various elements lay typically 10% from the measured ones, and within 25% four times in five, though small ones can be far off."}, "notes": ["The gradients are for atoms at rest. Vzz is the tensor's principal value of largest size. A coupling is the size of eQVzz/h, for the isotope's tabulated quadrupole moment Q (Stone, IAEA, INDC(NDS)-0833, 2021). A site's number counts its element's sites in the structure's order.", "Spin–orbit coupling is left out, which can move the gradients at and beside Tl. In our tests it moved some heavy elements' by next to nothing, and Bi's in Bi₂Se₃ by over half.", "We haven't compared a gradient at Tl with measurement, so the known error doesn't cover it.", "The remaining notes are on the crystal's structure and ground state.", "The gap in r²SCAN+rVV10 is typically 20 to 30% too narrow, by our tests.", "With spin–orbit coupling a gap in r²SCAN+rVV10 is usually too narrow, so it needn't be nearer the real one than the gap without."], "caution": "Some of these results are doubtful; see the notes after them.", "values": {"sites": {"Cs": {"Vzz_1e21_V_per_m2": 6.96, "asymmetry": 0.35, "isotope": "133Cs", "quadrupole_coupling_size_MHz": 0.577, "highest_NQR_line_MHz": 0.122}, "Tl": {"Vzz_1e21_V_per_m2": -16.9, "asymmetry": 0.02}, "Ge": {"Vzz_1e21_V_per_m2": 8.86, "asymmetry": 0.24, "isotope": "73Ge", "quadrupole_coupling_size_MHz": 42.0, "highest_NQR_line_MHz": 6.97}, "O": {"Vzz_1e21_V_per_m2": 9.09, "asymmetry": 0.95, "Vzz_axis": "at 44° to its shortest bond (to Ge)", "isotope": "17O", "quadrupole_coupling_size_MHz": 5.63, "highest_NQR_line_MHz": 1.5}, "Se1": {"Vzz_1e21_V_per_m2": 33.4, "asymmetry": 0.09}, "Se2": {"Vzz_1e21_V_per_m2": 33.5, "asymmetry": 0.35}}}, "structure": {"cell": {"a": 13.534, "b": 6.807, "c": 10.24, "beta": 131.32}, "sites": [["Cs", "4i", 0.104, 0, 0.8849], ["Tl", "4i", 0.2737, 0, 0.3779], ["Ge", "4i", 0.43, 0, 0.8292], ["O", "4g", 0, 0.3139, 0], ["Se", "4i", 0.2048, 0, 0.6217], ["Se", "4i", 0.462, 0, 0.2744]], "relaxed_in": "r²SCAN+rVV10", "starting_structure": "a calculated one from the Open Quantum Materials Database"}, "ground_state": {"method": "r²SCAN+rVV10", "program": "dft", "energy_above_hull_meV_per_atom": 27, "magnetic_order": "none"}, "notes_on_the_results": {"notes": ["By Löwdin's projections, O's p orbital along the axis of Vzz holds 1.50 electrons, and the two across it 1.74 each on average. These counts move charge from anions to cations, so they compare only between sites with like neighbours, and to about 0.03 electron. In our tests such counts followed large changes of a gradient, but not always those of about 10%.", "Where the asymmetry is near 1, Vzz's sign and axis say little.", "The remaining notes are on the crystal's structure and ground state.", "The crystal's relaxation began in space group P-1 with 12 atoms in the primitive cell, and ended within 0.03 Å of the higher symmetry of space group C2/m."]}, "run_times": {"this_property": ["r²SCAN+rVV10 single point with electric field gradients (12 atoms, 120 k-points): 8 s on 16 vCPUs (AMD EPYC).", "r²SCAN+rVV10 single point (12 atoms, 120 k-points): 13 s on 16 vCPUs (AMD EPYC).", "Together these used 5.6 vCPU-minutes."]}}